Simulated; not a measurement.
{"formula": "CsTlUCl6", "space_group": "P-31c", "property": "effective masses", "method": {"name": "r²SCAN+U without spin–orbit coupling or phonons, as the bare bands' conductivity masses, averaged over each edge's carriers at 300 K", "program": "The DFT code and BoltzTraP2 26.3.1"}, "notes": ["A carrier's mass is the harmonic mean over directions.", "The distance to the next band is the least at one k-point, among the states within 0.1 eV of the edge.", "A density-of-states mass is that of one band with both spins which would hold as many carriers.", "The moments are held in their order, which a real crystal may have lost at 300 K. Another order, even of nearly the same energy, can halve or double a heavy mass.", "These masses can depend strongly on the U, and with the same U two codes differed by a quarter in one of our tests. Real carriers in such a crystal may hop as small polarons, which are left out.", "In reality an actinide's 5f bands are much changed by spin–orbit coupling and by correlation, which are left out, so the figures for any edge that is made of them are only a rough guide.", "The remaining notes are on the crystal's structure and ground state.", "The ground state's moments on uranium are the spins alone, without the orbital moments that spin–orbit coupling brings. The real moments on uranium, and their order, may be quite different, or they may vanish.", "In our tests on UO₂, CeO₂ and CeF₃, the gap in r²SCAN+U was about 1 to 3 eV too narrow (against the measured gaps in Chen and Kaltsoyannis, J. Phys. Chem. C 126, 11426, 2022; Lukens et al., Chemical Science, 2023; and Itoh et al., Journal of Luminescence, 2009).", "With spin–orbit coupling a gap in r²SCAN+U is usually too narrow, so it needn't be nearer the real one than the gap without.", "r²SCAN+U can choose the wrong magnetic order, or give one to a crystal that really has none."], "caution": "Some of these results are doubtful; see the notes after them.", "structure": {"cell": {"a": 8.242, "c": 11.183}, "sites": [["Cs", "2c", "1/3", "2/3", 0.25], ["Tl", "2b", 0, 0, 0], ["U", "2d", "2/3", "1/3", 0.25], ["Cl", "12i", 0.0799, 0.3965, 0.6145]], "relaxed_in": "r²SCAN+U (U = 1 eV on uranium)", "starting_structure": "a calculated one from the Alexandria database"}, "values": {"electron_mass_mₑ": 27, "electron_masses_by_direction_mₑ": {"in the ab plane": 37, "along c": 17}, "electron_density_of_states_mass_mₑ": 10, "effective_density_of_conduction_states_at_300_K_per_cm3": 8.5e+20, "conduction_bottom_at": "M", "distance_to_the_next_conduction_band_of_its_spin_eV": 0.0, "distance_to_the_conduction_bottom_of_the_other_spin_eV": 0.92, "hole_mass_mₑ": 27, "hole_masses_by_direction_mₑ": {"in the ab plane": 24, "along c": 40}, "hole_density_of_states_mass_mₑ": 7.8, "effective_density_of_valence_states_at_300_K_per_cm3": 5.5e+20, "valence_top_at": "Γ", "distance_to_the_next_valence_band_of_its_spin_eV": 0.0, "distance_to_the_valence_top_of_the_other_spin_eV": 1.11}, "ground_state": {"method": "r²SCAN+U", "program": "dft", "energy_above_hull_meV_per_atom": 42, "magnetic_order": "ferromagnetic", "kind_of_order_is_decided_in_this_method": false}, "notes_on_the_results": {"notes": ["The gap of these bands, 1.82 eV, is well under HSE06's, 3.18, so their edges may be other states than the real ones, or have other shapes.", "The remaining notes are on the crystal's structure and ground state.", "The magnetic order is undecided, since the lowest states are too close to rank with confidence. The spins lie 7.3 Å or more apart and hardly couple, so they would be paramagnetic at all but the lowest temperatures.", "The gap depends on the order: in r²SCAN+U and on the same k-points, another state, with opposed spins and no net moment, has a gap that is 0.06 eV wider."], "on_the_method": {"known_error": "We have no test on magnets or on bands as narrow as its electrons' and holes', whose masses depend strongly on the functional and the U, and whose real carriers often hop as small polarons."}}, "run_times": {"this_property": ["r²SCAN+U single point with band energies, 6 runs (18 atoms, 81 k-points, spin-polarised): from 22 s (bands at 8 k-points) to 3.8 min (bands at 320 k-points) on 16 vCPUs, summing to 8.9 min.", "BoltzTraP2, band interpolation and Boltzmann transport (18 atoms, 8 bands, 86 irreducible k-points): 3 s on 4 vCPUs (Intel Xeon).", "Together these used 2.4 vCPU-hours."]}}